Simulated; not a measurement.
{"formula": "Sr2TiO4", "space_group": "I4/mmm", "property": "the optical frequencies, with the atoms that move in each", "method": {"name": "lattice dynamics at Γ, starting from the crystal as relaxed in r²SCAN+D4", "program": "our DFT code", "run_in": "r²SCAN+D4", "as_run": ["Our DFT code calculated the vibrations at Γ from displacements in r²SCAN+D4, for the relaxed crystal."], "in_general": "The harmonic frequencies at the zone centre of the primitive cell are calculated in the ground state's own method and magnetic order, for a metal or an insulator. They leave out the longitudinal shift, anharmonicity and the rest of the zone, so they can't show that a crystal is stable. Against 15 or more crystals' measurements, r²SCAN's and HSE06's highest frequency was typically 2 or 3% off, more if soft. Our DFT code gives the force constants, or VASP the forces on displaced atoms, from which our own scripts take them. The scripts impose the crystal's symmetry and the acoustic sum rule, and find the modes."}, "notes": ["Our DFT code calculated the vibrations at Γ from displacements in r²SCAN+D4, for the relaxed crystal."], "structure": {"cell": {"a": 3.88, "c": 12.558}, "sites": [["Sr", "4e", 0, 0, 0.3546], ["Ti", "2a", 0, 0, 0], ["O", "4c", 0, 0.5, 0], ["O", "4e", 0, 0, 0.1581]], "relaxed_in": "r²SCAN+D4", "starting_structure": "a measured one from the Crystallography Open Database"}, "values": {"lowest_optical_vibration_at_Γ_in_cm⁻¹": 119, "highest_vibration_at_Γ_without_the_longitudinal_shift_in_cm⁻¹": 568}, "notes_on_the_results": {"notes": ["Optical vibrations at Γ in cm⁻¹, each with the element that has the largest share of its kinetic energy: 119 (×2, 99% Sr), 139 (×2, 78% O), 192 (×2, 82% Ti), 207 (100% Sr), 218 (39% O), 244 (×2, 99% O), 280 (×2, 99% O), 313 (100% O), 351 (53% Ti), 493 (92% O), 553 (×2, 100% O), 568 (100% O). In a polar crystal these are the transverse frequencies.", "Each element's frequency in cm⁻¹, if one of its atoms moved in every primitive cell, all in step, with the other atoms held, as a root mean square over sites and directions: Sr 138, Ti 228 and O 369. That leaves out the forces between an atom and its own copies, the nearest 3.9 Å away, so an atom that moved alone could be far faster. The root mean square of all the frequencies at Γ, with the three acoustic ones as zero, is 301 cm⁻¹."]}, "run_times": {"this_calculation": ["Our DFT code, r²SCAN+D4 finite-difference Γ-point phonons with their ground state (7 atoms, 147 k-points): 4.1 min on 4 vCPUs (Intel Xeon)."]}}